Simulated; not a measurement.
{"formula": "Ti2CoIr2AgAl2", "space_group": "P-4m2", "property": "electric field gradients and quadrupole couplings", "method": {"name": "r²SCAN", "program": "dft", "known_error": "These runs use the DFT code's usual PAW data, as the ground state did."}, "notes": ["The gradients are for atoms at rest. Vzz is the tensor's principal value of largest size. A coupling is the size of eQVzz/h, for the isotope's tabulated quadrupole moment Q (Stone, IAEA, INDC(NDS)-0833, 2021). A site's number counts its element's sites in the structure's order.", "Spin–orbit coupling is left out, which can move the gradients at and beside Ir. In our tests it moved some heavy elements' by next to nothing, and Bi's in Bi₂Se₃ by over half.", "The gradients are those of the magnetic state, whose order, uneven filling of the orbitals or slight distortion can give a site a gradient or an asymmetry that the structure's symmetry forbids. Where it makes a site's atoms differ, the largest is given. An NQR line leaves out the hyperfine field of that order, which would split it.", "The remaining notes are on the crystal's structure and ground state.", "r²SCAN puts the magnetic metals Cr, Fe and Co too low in energy beside many of their compounds, so one that has been made can seem unstable, most of all where that element is among its competing phases.", "r²SCAN can give a metal moments that are too large, or that the real one lacks, and can choose the wrong order."], "caution": "Some of these results are doubtful; see the notes after them.", "structure": {"cell": {"a": 4.305, "c": 6.201}, "sites": [["Ti", "2g", 0, 0.5, 0.237], ["Co", "1a", 0, 0, 0], ["Ir", "1b", 0.5, 0.5, 0], ["Ir", "1d", 0, 0, 0.5], ["Ag", "1c", 0.5, 0.5, 0.5], ["Al", "2g", 0, 0.5, 0.7592]], "relaxed_in": "r²SCAN", "starting_structure": "a calculated one from the Open Quantum Materials Database"}, "values": {"sites": {"Ti": {"Vzz_1e21_V_per_m2": -0.11, "asymmetry": 0.73, "isotope": "49Ti", "quadrupole_coupling_size_MHz": 0.642, "highest_NQR_line_MHz": 0.13}, "Co": {"Vzz_1e21_V_per_m2": 0.31, "asymmetry": 0.0, "isotope": "59Co", "quadrupole_coupling_size_MHz": 3.15, "highest_NQR_line_MHz": 0.676}, "Ir1": {"Vzz_1e21_V_per_m2": 5.59, "asymmetry": 0.0, "Vzz_axis": "along c", "isotope": "191Ir", "quadrupole_coupling_size_MHz": 110, "highest_NQR_line_MHz": 55.2}, "Ir2": {"Vzz_1e21_V_per_m2": -5.82, "asymmetry": 0.0, "Vzz_axis": "along c", "isotope": "191Ir", "quadrupole_coupling_size_MHz": 115, "highest_NQR_line_MHz": 57.4}, "Ag": {"Vzz_1e21_V_per_m2": 1.19, "asymmetry": 0.0}, "Al": {"Vzz_1e21_V_per_m2": 0.1, "asymmetry": 0.85, "isotope": "27Al", "quadrupole_coupling_size_MHz": 0.364, "highest_NQR_line_MHz": 0.099}}}, "ground_state": {"method": "r²SCAN", "program": "dft", "energy_above_hull_meV_per_atom": 100, "magnetic_order": "antiferromagnetic"}, "notes_on_the_results": {"notes": ["At Ir1, a coarser mesh of k-points changes the gradient by 11%.", "By Löwdin's projections in the DFT code, Ir1's d orbitals hold 8.08 electrons, and dxy + dx²−y² − (dxz + dyz)/2 − dz² is −0.07, with z along the axis of Vzz; Ir2's d orbitals hold 8.14 electrons, and dxy + dx²−y² − (dxz + dyz)/2 − dz² is +0.06, with z along the axis of Vzz. These counts move charge from anions to cations, so they compare only between sites with like neighbours, and to about 0.03 electron. A positive imbalance makes Vzz more positive, but uneven p orbitals, which aren't counted, often outweigh it.", "The gradient at Ir1 and Ir2 is less sure than the known error says.", "At Ti, Co, Ag and Al, a coarser mesh of k-points may change the gradient by up to a quarter, or by 0.04 × 10²¹ V/m² where it is small.", "Where the asymmetry is near 1, Vzz's sign and axis say little."]}, "run_times": {"this_property": ["r²SCAN single point with electric field gradients (16 atoms, 810 k-points, spin-polarised): 2.1 min on 16 vCPUs (Intel Xeon).", "r²SCAN single point with electric field gradients on a coarser k-mesh as a check (16 atoms, 392 k-points, spin-polarised): 2.5 min on 4 vCPUs (Intel Xeon).", "r²SCAN single point (16 atoms, 384 k-points, spin-polarised): 65 s on 16 vCPUs (AMD EPYC).", "Together these used 62 vCPU-minutes."]}}